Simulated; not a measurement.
{"formula": "NH4Sn(HPO4)F", "space_group": "Pnma", "property": "effective masses", "method": {"name": "r²SCAN+rVV10 without spin–orbit coupling or phonons, as the bare bands' conductivity masses, averaged over each edge's carriers at 300 K", "program": "The DFT code and BoltzTraP2 26.3.1", "known_error": "In our tests against HSE06 with spin–orbit coupling, r²SCAN's mean masses were 8% off for the electrons of 12 semiconductors and 13% off for the holes of nine, which were mostly too light."}, "notes": ["A carrier's mass is the harmonic mean over directions.", "The distance to the next band is the least at one k-point, among the states within 0.1 eV of the edge.", "Values are capped at 50 mₑ. A heavier mass is only rough, and the interpolation's noise can make it far too light.", "Coordinates of k are in the reciprocal axes of the conventional cell.", "The remaining notes are on the crystal's structure and ground state.", "The gap in r²SCAN+rVV10 is typically 20 to 30% too narrow, by our tests."], "structure": {"cell": {"a": 6.648, "b": 5.277, "c": 14.779}, "sites": [["N", "4c", 0.2024, 0.25, 0.0011], ["H", "4c", 0.0689, 0.25, 0.0365], ["H", "4c", 0.3202, 0.25, 0.0458], ["H", "4c", 0.4541, 0.25, 0.6685], ["H", "8d", 0.2116, 0.0903, 0.9619], ["Sn", "4c", 0.1491, 0.25, 0.2993], ["P", "4c", 0.1246, 0.25, 0.6617], ["O", "4c", 0.1377, 0.25, 0.7646], ["O", "4c", 0.3444, 0.25, 0.6211], ["O", "8d", 0.0186, 0.014, 0.6233], ["F", "4c", 0.3354, 0.25, 0.4105]], "relaxed_in": "r²SCAN+rVV10", "starting_structure": "a measured one from the Crystallography Open Database"}, "values": {"electron_mass_mₑ": 0.68, "electron_masses_by_direction_mₑ": {"along a": 0.3, "along b": 0.96, "along c": 45}, "electron_density_of_states_mass_mₑ": 1.6, "effective_density_of_conduction_states_at_300_K_per_cm3": 5e+19, "conduction_bottom_at": "Γ", "distance_to_the_next_conduction_band_eV": 0.0, "hole_mass_mₑ": 2.7, "hole_masses_by_direction_mₑ": {"along a": 1.7, "along b": 1.9, "along c": "over 50"}, "hole_density_of_states_mass_mₑ": 4.7, "effective_density_of_valence_states_at_300_K_per_cm3": 2.5e+20, "valence_top_at": "zone-boundary point k = (0, 0.5, 0)", "distance_to_the_next_valence_band_eV": 0.0}, "ground_state": {"method": "r²SCAN+rVV10", "program": "dft", "energy_above_hull_meV_per_atom": 0, "magnetic_order": "none"}, "notes_on_the_results": {"notes": ["Holes, whose edge lies at the zone-boundary point k = (0, 0.5, 0): 1.70 mₑ along a, 1.85 along b and 3200 along c, with a harmonic mean of 2.66. Their density-of-states mass, with all bands and valleys, is 4.67 mₑ. Two bands meet at the edge."]}, "run_times": {"this_property": ["r²SCAN+rVV10 single point with band energies, 7 runs (52 atoms, 24 k-points): from 9 s (bands at 1 k-point) to 71 s (bands at 233 k-points) on 16 vCPUs (AMD EPYC), summing to 4.8 min.", "BoltzTraP2, band interpolation and Boltzmann transport (52 atoms, 6 bands, 635 irreducible k-points): 13 s on 4 vCPUs (AMD EPYC).", "Together these used 77 vCPU-minutes."]}}